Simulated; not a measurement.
{"formula": "MnRhPdAl", "space_group": "I-4m2", "property": "magnetic ground state among collinear orders", "method": {"name": "r²SCAN", "program": "dft", "known_error": "On metals of V to Ni other than oxides and halides in our tests, it told rightly whether a magnet has a net moment or is an antiferromagnet in 82 of 96, made strong magnets' net moments 14% too large on average, and gave moments to 13 of 22 that have no magnetic order. Its competing phases and elements may have used any of our builds. Put on one zero, their energies agreed within 0.13 meV per atom in nine of ten, but about one magnetic run in fifty ended in another state."}, "notes": ["The moments are spins alone, and a site's is that within a sphere whose radius is about 0.4 of its atom's shortest bond.", "Plain r²SCAN's moments in the antiferromagnetic metals that we tested were about right where the measured ones are large, but 1 to 2 μB too high where those are about 2 μB or less. Plain r²SCAN also gives moments, small or large, to many metals that have no magnetic order."], "caution": "Some of these results are doubtful; see the notes after them.", "structure": {"cell": {"a": 4.15, "c": 6.507}, "sites": [["Mn", "2a", 0, 0, 0], ["Rh", "2c", 0, 0.5, 0.25], ["Pd", "2d", 0, 0.5, 0.75], ["Al", "2b", 0, 0, 0.5]], "relaxed_in": "r²SCAN", "starting_structure": "a calculated one from the Alexandria database"}, "values": {"magnetic_order": "antiferromagnetic", "kind_of_order_is_decided_in_this_method": true, "net_moment_μB_per_formula_unit": 0.0, "site_moments_μB": {"Mn": [3.97, -3.97], "Al": [0.05, -0.05]}, "list_of_orders": [{"order": "parallel spins", "energy_meV_per_magnetic_atom": 0}, {"order": "the ground state's order (spins opposed in 2/3 of the Mn–Mn pairs at 4.30 Å and none at 6.08 Å)", "energy_meV_per_magnetic_atom": 18.7}, {"order": "spins opposed in 1/3 of the Mn–Mn pairs at 4.30 Å and 1/3 at 6.08 Å", "energy_meV_per_magnetic_atom": 28}, {"order": "spins opposed in 2/3 of the Mn–Mn pairs at 4.30 Å and 1/3 at 6.08 Å", "energy_meV_per_magnetic_atom": 30}]}, "ground_state": {"method": "r²SCAN", "program": "dft", "energy_above_hull_meV_per_atom": 65}, "notes_on_the_results": {"notes": ["By their coarse meshes of k-points, the list's energies can be several meV off.", "The crystal's relaxation began in space group F-43m with 4 atoms in the primitive cell, and didn't keep that symmetry.", "Spins are parallel out to 4.15 Å, and opposed in all of the Mn–Mn pairs at 4.38 Å and in none at 5.87 Å. The spins form alternating (001) layers, 3.3 Å apart. In the usual cubic axes of the undistorted crystal, they are (100) layers.", "This is the lowest state found from six collinear starts. The list's distances and energies, per Mn, are from rougher runs with fewer k-points, on the structure relaxed from parallel spins. With the two compared states relaxed and with the full k-points, this state lies 44 meV per Mn below parallel spins. The list leaves out further states, from +34 up.", "This order ends lower than in the list, after a relaxation that strains the crystal by up to 6.9%."]}}